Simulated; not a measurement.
{"property": "capture of carriers at a defect's level", "host": "β-Ga₂O₃", "formula": "Ga2O3", "space_group": "C2/m", "defect": "F on a site of O next to Fe on a site of Ga", "symbol": "F_O–Fe_Ga", "level": "(+1/0)", "lies_on": "site 1 of O's 3 kinds (3 Ga at a mean 1.91 Å in the crystal) and site 2 of Ga's 2 kinds (6 O at a mean 2.00 Å in the crystal)", "series": ["Capture at the levels of F_O–Fe_Ga in β-Ga₂O₃", "Capture at the (+1/0) level of F_O in β-Ga₂O₃, alone and with a neighbouring defect", "Capture at the (+1/0) level of Fe_Ga in β-Ga₂O₃, alone and with a neighbouring defect"], "method": "Every value is calculated by DFT, and not measured, in our plane-wave PAW DFT code. Each is under its method's name: the screened hybrid HSE06; DD-r²SCAN, which is r²SCAN with a share of 1/ε∞ = 0.265 of unscreened exact exchange; the middle-range hybrid HISS; or plain r²SCAN, whose gap is too narrow. The cell has 170 sites, on r²SCAN's lattice, with one mean-value k-point and smooth cutoffs centred on 510 eV (HSE06 and HISS) and 570 eV (DD-r²SCAN and r²SCAN). Each charge's start came from a search of many sites, shapes and spins in r²SCAN and HSE06, on an earlier build. HSE06 relaxed those starts. To find two states that a downhill path joins, one charge's structure is then given the other charge and relaxed. Each method relaxed both states at those spins, and followed each along the line through the minima, with closed shells kept unpolarised. Lower electronic states were searched for at both minima's structures, and not at the other points. The points take a looser SCF tolerance than the default, which moved a test's energy by under 0.2 meV. Where the carrier leaves its orbital on the defect, the difference of the two curves is extended as a straight line. Levels have Kumagai and Oba's correction (Phys. Rev. B 89, 195205), and count from that method's own band edges. The ions beyond the cell are added, as a second vibration that a point charge displaces, to the relaxation energies, Huang–Rhys factors, light, barriers and cross-sections. Cross-sections follow Alkauskas, Yan and Van de Walle (Phys. Rev. B 90, 075202), on each method's anharmonic curves. All take HSE06's electron–phonon coupling with the bands within 26 meV of the edge, uncorrected for the cell's charge, and a point charge's Sommerfeld factor at HSE06's harmonic mean mass. That analysis is by our own code. There is no spin–orbit coupling, dispersion term, vibrational entropy or narrowing of the gap by vibrations.", "lab_check": {"result": "This kind missed most of the marks that were set before it was compared with measurements. Only its levels passed. The figures are HSE06's, mostly for Si, Ge and GaN, and no gate oxide or silicon nitride was checked.", "levels": "Passed in HSE06 and DD-r²SCAN, and missed in the other two. 55 of 57 were found, and missed by 0.13 eV on average (10% of the gap), and by up to 0.67. DD-r²SCAN's missed by 0.13, HISS's by 0.18 and r²SCAN's by 0.28. Differences within a host missed by 0.14 eV, which is 90% of their mean size, though those over 0.2 eV had the right sign in 93% of pairs. The only three in oxides (Ga₂O₃ and ZnO) were all about 0.4 eV too shallow (34 to 71% of their depth). HSE06's gaps of GaN and AlN are 8% too narrow, and the other hybrids' 5 to 16% too wide. Oxides' gaps may be further off.", "relaxation_energies": "Missed. 20 were too large by 0.17 eV on average (53% of the measured mean), as an offset and not a factor, and the other hybrids' were larger still. In GaN about 0.07 eV of that comes from how the measured ones are defined. Changes within a host were good to 28%, and those over 0.1 eV had the right sign in 96% of pairs. Ten phonon energies were 37% too low, largely as they leave out the ions beyond the cell.", "light": "Missed. All 16 energies were too low, by 0.45 eV on average (17%; DD-r²SCAN's missed by 12% and HISS's by 11%) and by up to 1.3 in ZnO, though changes over 0.2 eV within a host all had the right sign. Ten widths in GaN were within 11% on average, but their order was unreliable.", "cross_sections": "Missed badly. 30 of 44 got a value. The 16 that release under three times their relaxation energy were off by a median factor of 10, and by up to 10⁵. The other 14 were off by a median factor of about 6,000, and by up to 10¹⁰ or more, nearly all too low, as were all 7 at attractive centres.", "barriers": "Missed. The cross-sections' own had a value for only 11, which missed by 0.02 eV on average, or as much as their size. Of the 16 classical barriers on the curves, 8 were under 0.1 eV, and the rest were 0.12 to 2.3 eV. So a high barrier or a small cross-section here doesn't show that the real capture is slow."}, "known_error": "A random sample, of 69 levels of 25 defects, was repeated in HSE06 in a cell about twice as large, at one k-point. In gaps over 2 eV the levels moved by 0.3% of the gap on average, the relaxation energies by 1.5% of their mean and the barriers by 5% of theirs. In narrower gaps those were 1.3%, 7% and 27%, the last mostly in a few cases. Cross-sections typically moved under twofold, but at worst by over 10⁵ (in Ge). By the later, fuller set of those repeats, about one in nine distances between the minima, and one in seven Huang–Rhys factors, moved by 10% or more. Searching 26 crossings in all coordinates changed their barriers by about 20% of their mean, and lowered 5 by over 0.1 eV. In a small cell, VASP's HSE06 repeated 172 sums of the two relaxation energies to 0.3% of their mean in the wider gaps, and to 0.5% in the narrower. In one more it ended in another electronic state, and was 55% higher. A barrier that rests on an extended curve is rough. Searching 61 defects again, with three times the random moves, found a lower state at 7 of their 183 stable charges (4%).", "definitions": "Q is the mass-weighted distance along the straight line from the higher charge's minimum (x = 0) to the lower's (x = 1). A charge's relaxation energy is its energy at the other's structure above its own minimum. Its phonon energy is from the cell's curvature along Q about that minimum, and its Huang–Rhys factor counts the phonons in its relaxation. A barrier on the curves is the least classical energy at which the two states meet, with the carrier at its band's edge. Tunnelling or a crossing off the line can make a real activation energy far lower, and a repulsive centre's field adds to it. Marcus's is (released − λ)²/4λ, for the mean relaxation energy λ, where the two are within twofold. A capture is inverted if it releases more than the final charge's relaxation energy. Light's energies are vertical ones, between the level and that band's edge. They're given where they lie in the gap and both charges keep the carrier on the defect, and don't show that it glows. A width is at half height, for a Gaussian. It takes one vibration along the line for all those in the cell, and so is narrower than they would give wherever soft and stiff ones both take part. A cross-section is for direct capture by many phonons alone, into one final structure, and is the coefficient over √(3kT/m), with the density-of-states mass. It leaves out capture through excited or hydrogen-like states, other vibrations, Auger capture and light, so a real one can be far larger. The carrier is taken to be in its band, though many oxides trap holes by themselves. A host's atom between the sites, with an empty site beside it, has sometimes just swung aside by about 1 Å, with its bonds whole. A small v is a vacancy.", "notes_with_values_in_HSE06_unless_they_name_another_method": ["In this host HSE06 traps a hole with no defect, about 0.24 eV from its band's edge. So a defect binds one only by as much as its level is deeper than that."], "band_gap_eV": {"HSE06": 4.21, "DD-r²SCAN": 5.54, "HISS": 5.39, "r²SCAN": 3.02}, "level_above_valence_band_eV": {"HSE06": 3.02, "DD-r²SCAN": 3.81, "HISS": 3.33, "r²SCAN": 2.47}, "distance_between_the_minima_u½Å": {"HSE06": 1.58, "DD-r²SCAN": 1.62, "HISS": 1.63, "r²SCAN": 1.53}, "longest_move_of_an_atom_Å": {"HSE06": 0.14, "DD-r²SCAN": 0.15, "HISS": 0.15, "r²SCAN": 0.14}, "part_of_each_relaxation_energy_from_ions_beyond_the_cell_eV": 0.3, "states": [{"charge": 1, "net_spin_μB": 5, "structure_in_HSE06": "One F lies on a 3-fold site of O, with 2 Ga at 1.92 to 2.20 Å and 1 Fe at 2.19 Å. One Fe lies on a 6-fold site of Ga, with 5 O at 1.93 to 2.10 Å and 1 F at 2.19 Å. Those two atoms are 2.19 Å apart.", "relaxation_energy_eV": {"HSE06": 1.01, "DD-r²SCAN": 1.08, "HISS": 1.11, "r²SCAN": 0.89}, "phonon_energy_meV": {"HSE06": 51, "DD-r²SCAN": 52, "HISS": 52, "r²SCAN": 47}, "Huang_Rhys_factor": {"HSE06": 18.0, "DD-r²SCAN": 19.0, "HISS": 19.0, "r²SCAN": 16.0}}, {"charge": 0, "net_spin_μB": 4, "structure_in_HSE06": "One F lies on a 3-fold site of O, with 2 Ga at 1.89 to 2.13 Å and 1 Fe at 2.26 Å. One Fe lies on a 6-fold site of Ga, with 5 O at 1.98 to 2.19 Å and 1 F at 2.26 Å. Those two atoms are 2.26 Å apart.", "relaxation_is_a_rough_one_from_an_extended_curve_in": "r²SCAN", "relaxation_energy_eV": {"HSE06": 0.99, "DD-r²SCAN": 1.06, "HISS": 1.09, "r²SCAN": 0.79}, "phonon_energy_meV": {"HSE06": 47, "DD-r²SCAN": 48, "HISS": 48, "r²SCAN": 43}, "Huang_Rhys_factor": {"HSE06": 18.0, "DD-r²SCAN": 20.0, "HISS": 20.0, "r²SCAN": 15.0}}], "electron_capture": {"reaction": "F_O–Fe_Ga(+1) + e⁻ → F_O–Fe_Ga(0)", "centre": "attractive", "energy_released_eV": {"HSE06": 1.19, "DD-r²SCAN": 1.74, "HISS": 2.07, "r²SCAN": 0.55}, "barrier_rests_on_an_extended_curve_in": "r²SCAN", "barrier_on_the_curves_eV": {"HSE06": 0.01, "r²SCAN": 0.02}, "Marcus's_barrier_eV": {"HSE06": 0.01, "DD-r²SCAN": 0.1, "HISS": 0.21, "r²SCAN": 0.02}, "emitted_light_eV": {"HSE06": 0.2, "DD-r²SCAN": 0.68, "HISS": 0.98}, "its_width_at_0_K_eV": {"HISS": 0.59}, "absorbed_light_that_frees_the_carrier_eV": {"HSE06": 2.2, "DD-r²SCAN": 2.82, "HISS": 3.17, "r²SCAN": 1.45}, "doubts_on_the_cross_section": "The coupling along the line is very weak, as it is where symmetry forbids it, so other vibrations, or a band just past the edge, may carry the capture. An attractive centre often captures much faster through its hydrogen-like states.", "direct_multiphonon_cross_section_at_300_K_cm²": {"HSE06": 7e-17, "DD-r²SCAN": 7.8e-18, "HISS": 7.4e-19, "r²SCAN": 4.5e-17}, "its_range_among_the_hybrids_in_decades": 2.0, "in_HSE06": {"coupling_eV_per_u½Å": 0.0019, "coupling_taken_at": "F_O–Fe_Ga(0)", "Sommerfeld_factor_at_300_K": 7.7, "coefficient_at_300_K_cm³_per_s": 1.6e-09, "cross_section_cm²": {"150 K": 1.4e-16, "450 K": 4.5e-17}, "its_activation_energy_near_300_K_eV": -0.03}}, "hole_capture": {"reaction": "F_O–Fe_Ga(0) + h⁺ → F_O–Fe_Ga(+1)", "centre": "neutral", "energy_released_eV": {"HSE06": 3.02, "DD-r²SCAN": 3.81, "HISS": 3.33, "r²SCAN": 2.47}, "Marcus's_barrier_eV": {"HSE06": 1.03, "DD-r²SCAN": 1.75, "HISS": 1.13, "r²SCAN": 0.79}, "emitted_light_eV": {"HSE06": 2.01, "DD-r²SCAN": 2.73, "HISS": 2.22, "r²SCAN": 1.58}, "its_width_at_0_K_eV": {"HSE06": 0.56, "DD-r²SCAN": 0.58, "HISS": 0.59, "r²SCAN": 0.53}, "absorbed_light_that_frees_the_carrier_eV": {"HSE06": 4.01, "DD-r²SCAN": 4.86, "HISS": 4.41}, "direct_multiphonon_cross_section_at_300_K_cm²": {"HSE06": 3.3e-24, "DD-r²SCAN": "under 1e-24", "HISS": "under 1e-24", "r²SCAN": 9.5e-22}, "in_HSE06": {"coupling_eV_per_u½Å": 0.0089, "coupling_taken_at": "F_O–Fe_Ga(+1)", "Sommerfeld_factor_at_300_K": 1.0, "coefficient_at_300_K_cm³_per_s": 2e-17, "cross_section_cm²": {"150 K": "under 1e-24", "450 K": 4.4e-23}, "its_activation_energy_near_300_K_eV": 0.13}}, "agreement_between_methods": {"the_level_lies": {"in the gap's upper half": "HSE06, DD-r²SCAN, HISS and r²SCAN"}, "the_lower_barrier_on_the_curves_is": {"the electron's": "HSE06, DD-r²SCAN, HISS and r²SCAN"}, "the_electron's_capture_is": {"inverted": "HSE06, DD-r²SCAN and HISS", "not inverted": "r²SCAN"}, "the_hole's_capture_is": {"inverted": "HSE06, DD-r²SCAN, HISS and r²SCAN"}, "range_of_λ_among_the_hybrids_as_percent_of_its_mean": 10}, "atoms_in_HSE06": {"orbital_that_takes_the_carrier": "By Löwdin's projections at x = 0.5 and one k-point, which can make like atoms differ, it has 94% on Fe1 (mostly d), and 0% on the half of the atoms that is furthest from the defect.", "bonds_and_near_distances_that_change_most_Å_from_+1_to_0": ["O3–Fe1 1.976 → 2.132", "O2–Fe1 1.935 → 2.057", "Ga3–O3 2.122 → 2.032", "O5–Fe1 2.100 → 2.190", "Ga2–F1 2.203 → 2.132", "F1–Fe1 2.190 → 2.256"], "columns": "atom | place at x = 0, in Å from the defect's middle | move to x = 1, in Å | moments at x = 0 and 1, in μB | Bader charges likewise", "nearest_atoms": ["F1 | 0.20 0.82 -0.69 | 0.04 0.14 -0.04 | 0.04 0.03 | -0.81 -0.81", "Fe1 | -0.20 -0.82 0.69 | 0.01 0.05 -0.04 | 4.24 3.63 | 1.98 1.48", "Ga1 | -0.34 0.81 -2.54 | 0.00 0.00 0.01 | 0.00 0.00 | 2.01 2.01", "O1 | -2.07 -0.70 0.24 | -0.05 0.00 -0.02 | 0.13 0.07 | -1.32 -1.34", "O2 | 0.18 -2.25 -0.56 | 0.07 -0.10 -0.04 | 0.15 0.05 | -1.31 -1.34", "O3 | -0.32 -2.26 2.05 | 0.02 -0.11 0.02 | 0.13 0.05 | -1.33 -1.35", "O4 | 1.73 -0.68 1.27 | 0.04 0.00 0.05 | 0.10 0.06 | -1.34 -1.36", "O5 | -0.33 0.85 1.96 | 0.02 0.10 0.05 | 0.08 0.04 | -1.34 -1.35", "Ga2 | -0.20 2.45 0.74 | 0.00 -0.01 0.00 | 0.00 0.00 | 2.06 2.06", "Ga3 | -0.15 -3.80 0.60 | 0.00 0.03 0.00 | 0.01 0.00 | 2.05 2.05"]}, "curves_in_HSE06": {"columns": "x | Q in u½Å | the cell's energy in eV above its own minimum, of F_O–Fe_Ga(+1) | of F_O–Fe_Ga(0). Brackets mark a point that the curve leaves out, as one charge's electrons are changing their state there or before it, and a dash one that wasn't obtained.", "points": ["-1.72 | -2.72 | 2.617 | –", "-1.29 | -2.04 | 1.414 | –", "-0.87 | -1.36 | 0.613 | (2.159)", "-0.43 | -0.68 | 0.149 | 1.441", "0.00 | 0.00 | 0.000 | 0.690", "0.25 | 0.39 | 0.047 | 0.384", "0.50 | 0.79 | 0.184 | 0.168", "0.75 | 1.18 | 0.407 | 0.042", "1.00 | 1.58 | 0.710 | 0.000", "1.46 | 2.30 | 1.459 | 0.134", "1.97 | 3.10 | 2.570 | 0.590", "2.51 | 3.95 | 4.008 | 1.389", "3.09 | 4.86 | 5.821 | 2.587"]}, "host_crystal": {"primitive_cell_Å": ["0.0000 3.0398 0.0000", "-1.3888 0.0000 5.6410", "6.1283 -1.5199 0.0022"], "supercell_matrix": [[-2, -2, -1], [-4, 1, 0], [1, -1, -2]], "nearest_image_Å": 12.6, "means_over_directions_in_r²SCAN": {"optical_permittivity": 3.78, "static_permittivity": 11.0, "mean_longitudinal_optical_phonon_meV": 80}, "masses_of_one_band_and_valley_in_HSE06": {"electron": {"density_of_states": 0.27, "harmonic_mean": 0.27}, "hole": {"density_of_states": 3.7, "harmonic_mean": 3.6}}}, "run_times": ["HSE06 relaxation and search for lower electronic states in our DFT code, 3 runs (170 atoms): 45 to 57 s each on one H100.", "HSE06 in our DFT code: both charges' relaxations, the points of both curves, and the searches for lower electronic states (170 atoms): 311 s on one H100.", "HSE06 relaxation of the perfect supercell, and band edges in the primitive cell, in our DFT code (170 atoms): 19 s on one H200.", "HSE06 electron–phonon couplings with the band edges in our DFT code (170 atoms): 246 s on one H100.", "DD-r²SCAN in our DFT code: both charges' relaxations, the points of both curves, and the searches for lower electronic states (170 atoms): 464 s on one H100.", "DD-r²SCAN relaxation of the perfect supercell, and band edges in the primitive cell, in our DFT code (170 atoms): 23 s on one H200.", "HISS in our DFT code: both charges' relaxations, the points of both curves, and the searches for lower electronic states (170 atoms): 433 s on one H100.", "HISS relaxation of the perfect supercell, and band edges in the primitive cell, in our DFT code (170 atoms): 51 s on one H200.", "r²SCAN in our DFT code: both charges' relaxations, the points of both curves, and the searches for lower electronic states (170 atoms): 1,907 s on 32 vCPUs (AMD EPYC 9755).", "r²SCAN relaxation of the perfect supercell, and band edges in the primitive cell, in our DFT code (170 atoms): 30 s on 32 vCPUs (AMD EPYC)."]}